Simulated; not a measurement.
{"formula": "C4H17N2O12P3Zn2", "space_group": "Pc", "property": "electric field gradients and quadrupole couplings", "method": {"name": "r²SCAN+rVV10", "program": "dft", "known_error": "In our tests on 74 crystals, 83 quadrupole couplings of various elements lay typically 10% from the measured ones, and within 25% four times in five, though small ones can be far off."}, "notes": ["The gradients are for atoms at rest. Vzz is the tensor's principal value of largest size. A coupling is the size of eQVzz/h, for the isotope's tabulated quadrupole moment Q (Stone, IAEA, INDC(NDS)-0833, 2021). A site's number counts its element's sites in the structure's order.", "Our tests had no ²H, and no ¹⁴N in a molecule. Where water or a CH₃, NH₃ or NH₄ group turns, a measured coupling is an average, and can be far smaller.", "The remaining notes are on the crystal's structure and ground state.", "The gap in r²SCAN+rVV10 is typically 20 to 30% too narrow, by our tests."], "caution": "Some of these results are doubtful; see the notes after them.", "structure": {"cell": {"a": 11.808, "b": 5.034, "c": 15.522, "beta": 129.05}, "sites": [["N", "2a", -0.0049, 0.0183, -0.0005], ["N", "2a", 0.4987, 0.2514, 0.6627], ["H", "2a", 0.0285, 0.0422, 0.576], ["H", "2a", 0.0109, 0.297, 0.2694], ["H", "2a", 0.0809, 0.0153, 0.9157], ["H", "2a", 0.1963, 0.3554, 0.5671], ["H", "2a", 0.1644, 0.2431, 0.0267], ["H", "2a", 0.2927, 0.0987, 0.6653], ["H", "2a", 0.3053, 0.2853, 0.2864], ["H", "2a", 0.3214, 0.2793, 0.4924], ["H", "2a", 0.3731, -0.0453, 0.5476], ["H", "2a", 0.4958, 0.4397, 0.6887], ["H", "2a", 0.5347, 0.1179, 0.7258], ["H", "2a", 0.5743, 0.2545, 0.6499], ["H", "2a", 0.6797, 0.2244, 0.2823], ["H", "2a", 0.8101, 0.2272, 0.9542], ["H", "2a", 0.9738, 0.4176, 0.0264], ["H", "2a", 0.9256, 0.1258, 0.4431], ["H", "2a", 0.8781, 0.3265, 0.8839], ["Zn", "2a", 0.4789, 0.1799, 0.9263], ["Zn", "2a", 0.8366, 0.208, 0.6241], ["C", "2a", 0.1224, 0.0415, 0.0009], ["C", "2a", 0.2418, 0.1567, 0.5798], ["C", "2a", 0.3551, 0.1556, 0.5625], ["C", "2a", 0.9078, 0.2669, 0.9633], ["P", "2a", 0.1573, 0.4295, 0.7745], ["P", "2a", 0.5756, 0.3159, 0.3728], ["P", "2a", 0.7423, 0.2845, 0.1784], ["O", "2a", 0.0341, 0.269, 0.6753], ["O", "2a", 0.0979, 0.4106, 0.3258], ["O", "2a", 0.2055, 0.3672, 0.2262], ["O", "2a", 0.2834, 0.269, 0.8686], ["O", "2a", 0.4598, 0.1859, 0.3774], ["O", "2a", 0.543, 0.2435, 0.2625], ["O", "2a", 0.5649, 0.3814, 0.877], ["O", "2a", 0.5922, 0.1753, 0.0855], ["O", "2a", 0.7284, 0.2112, 0.4675], ["O", "2a", 0.751, 0.4126, 0.6748], ["O", "2a", 0.7747, 0.2086, 0.2906], ["O", "2a", 0.863, 0.1541, 0.1817]], "relaxed_in": "r²SCAN+rVV10", "starting_structure": "a measured one from the Crystallography Open Database"}, "values": {"sites": {"N1": {"Vzz_1e21_V_per_m2": 1.99, "asymmetry": 0.96, "Vzz_axis": "at 85° to the line to its nearest atom, an H", "isotope": "14N", "quadrupole_coupling_size_MHz": 0.986, "highest_NQR_line_MHz": 0.975}, "N2": {"Vzz_1e21_V_per_m2": 2.11, "asymmetry": 0.19, "Vzz_axis": "towards a neighbouring C", "isotope": "14N", "quadrupole_coupling_size_MHz": 1.04, "highest_NQR_line_MHz": 0.832}, "H1": {"Vzz_1e21_V_per_m2": 2.66, "asymmetry": 0.07, "isotope": "2H", "quadrupole_coupling_size_MHz": 0.184, "highest_NQR_line_MHz": 0.141}, "H2": {"Vzz_1e21_V_per_m2": 2.46, "asymmetry": 0.11, "isotope": "2H", "quadrupole_coupling_size_MHz": 0.17, "highest_NQR_line_MHz": 0.132}, "H3": {"Vzz_1e21_V_per_m2": 2.67, "asymmetry": 0.08, "isotope": "2H", "quadrupole_coupling_size_MHz": 0.185, "highest_NQR_line_MHz": 0.142}, "H4": {"Vzz_1e21_V_per_m2": 2.77, "asymmetry": 0.05, "isotope": "2H", "quadrupole_coupling_size_MHz": 0.191, "highest_NQR_line_MHz": 0.146}, "H5": {"Vzz_1e21_V_per_m2": 2.74, "asymmetry": 0.09, "isotope": "2H", "quadrupole_coupling_size_MHz": 0.19, "highest_NQR_line_MHz": 0.146}, "H6": {"Vzz_1e21_V_per_m2": 2.66, "asymmetry": 0.04, "isotope": "2H", "quadrupole_coupling_size_MHz": 0.184, "highest_NQR_line_MHz": 0.14}, "H7": {"Vzz_1e21_V_per_m2": 2.11, "asymmetry": 0.12, "isotope": "2H", "quadrupole_coupling_size_MHz": 0.146, "highest_NQR_line_MHz": 0.114}, "H8": {"Vzz_1e21_V_per_m2": 2.7, "asymmetry": 0.06, "isotope": "2H", "quadrupole_coupling_size_MHz": 0.187, "highest_NQR_line_MHz": 0.143}, "H9": {"Vzz_1e21_V_per_m2": 2.67, "asymmetry": 0.07, "isotope": "2H", "quadrupole_coupling_size_MHz": 0.185, "highest_NQR_line_MHz": 0.142}, "H10": {"Vzz_1e21_V_per_m2": 2.5, "asymmetry": 0.04, "isotope": "2H", "quadrupole_coupling_size_MHz": 0.173, "highest_NQR_line_MHz": 0.131}, "H11": {"Vzz_1e21_V_per_m2": 2.75, "asymmetry": 0.06, "isotope": "2H", "quadrupole_coupling_size_MHz": 0.19, "highest_NQR_line_MHz": 0.145}, "H12": {"Vzz_1e21_V_per_m2": 2.89, "asymmetry": 0.03, "isotope": "2H", "quadrupole_coupling_size_MHz": 0.2, "highest_NQR_line_MHz": 0.151}, "H13": {"Vzz_1e21_V_per_m2": 1.56, "asymmetry": 0.18, "isotope": "2H", "quadrupole_coupling_size_MHz": 0.108, "highest_NQR_line_MHz": 0.086}, "H14": {"Vzz_1e21_V_per_m2": 2.63, "asymmetry": 0.07, "isotope": "2H", "quadrupole_coupling_size_MHz": 0.182, "highest_NQR_line_MHz": 0.139}, "H15": {"Vzz_1e21_V_per_m2": 2.74, "asymmetry": 0.07, "isotope": "2H", "quadrupole_coupling_size_MHz": 0.189, "highest_NQR_line_MHz": 0.146}, "H16": {"Vzz_1e21_V_per_m2": 2.83, "asymmetry": 0.04, "isotope": "2H", "quadrupole_coupling_size_MHz": 0.195, "highest_NQR_line_MHz": 0.149}, "H17": {"Vzz_1e21_V_per_m2": 2.68, "asymmetry": 0.08, "isotope": "2H", "quadrupole_coupling_size_MHz": 0.186, "highest_NQR_line_MHz": 0.143}, "Zn1": {"Vzz_1e21_V_per_m2": 1.66, "asymmetry": 0.94, "isotope": "67Zn", "quadrupole_coupling_size_MHz": 4.91, "highest_NQR_line_MHz": 1.31}, "Zn2": {"Vzz_1e21_V_per_m2": 3.73, "asymmetry": 0.45, "isotope": "67Zn", "quadrupole_coupling_size_MHz": 11.0, "highest_NQR_line_MHz": 3.18}, "C1": {"Vzz_1e21_V_per_m2": 3.7, "asymmetry": 0.23}, "C2": {"Vzz_1e21_V_per_m2": -0.76, "asymmetry": 0.74}, "C3": {"Vzz_1e21_V_per_m2": 3.84, "asymmetry": 0.4}, "C4": {"Vzz_1e21_V_per_m2": 4.33, "asymmetry": 0.1}, "P1": {"Vzz_1e21_V_per_m2": -2.99, "asymmetry": 0.8}, "P2": {"Vzz_1e21_V_per_m2": 1.12, "asymmetry": 0.16}, "P3": {"Vzz_1e21_V_per_m2": 1.99, "asymmetry": 0.64}, "O1": {"Vzz_1e21_V_per_m2": 9.04, "asymmetry": 0.48, "isotope": "17O", "quadrupole_coupling_size_MHz": 5.59, "highest_NQR_line_MHz": 1.61}, "O2": {"Vzz_1e21_V_per_m2": 11.0, "asymmetry": 0.84, "isotope": "17O", "quadrupole_coupling_size_MHz": 6.83, "highest_NQR_line_MHz": 1.86}, "O3": {"Vzz_1e21_V_per_m2": 10.8, "asymmetry": 0.82, "isotope": "17O", "quadrupole_coupling_size_MHz": 6.66, "highest_NQR_line_MHz": 1.81}, "O4": {"Vzz_1e21_V_per_m2": 9.44, "asymmetry": 0.25, "isotope": "17O", "quadrupole_coupling_size_MHz": 5.84, "highest_NQR_line_MHz": 1.73}, "O5": {"Vzz_1e21_V_per_m2": 8.41, "asymmetry": 0.62, "isotope": "17O", "quadrupole_coupling_size_MHz": 5.21, "highest_NQR_line_MHz": 1.47}, "O6": {"Vzz_1e21_V_per_m2": 7.65, "asymmetry": 0.22, "isotope": "17O", "quadrupole_coupling_size_MHz": 4.73, "highest_NQR_line_MHz": 1.41}, "O7": {"Vzz_1e21_V_per_m2": 9.27, "asymmetry": 0.35, "isotope": "17O", "quadrupole_coupling_size_MHz": 5.74, "highest_NQR_line_MHz": 1.68}, "O8": {"Vzz_1e21_V_per_m2": 9.09, "asymmetry": 0.28, "isotope": "17O", "quadrupole_coupling_size_MHz": 5.63, "highest_NQR_line_MHz": 1.66}, "O9": {"Vzz_1e21_V_per_m2": 9.42, "asymmetry": 0.35, "isotope": "17O", "quadrupole_coupling_size_MHz": 5.83, "highest_NQR_line_MHz": 1.71}, "O10": {"Vzz_1e21_V_per_m2": 9.12, "asymmetry": 0.47, "isotope": "17O", "quadrupole_coupling_size_MHz": 5.64, "highest_NQR_line_MHz": 1.63}, "O11": {"Vzz_1e21_V_per_m2": 10.1, "asymmetry": 1.0, "isotope": "17O", "quadrupole_coupling_size_MHz": 6.24, "highest_NQR_line_MHz": 1.65}, "O12": {"Vzz_1e21_V_per_m2": 8.21, "asymmetry": 0.65, "isotope": "17O", "quadrupole_coupling_size_MHz": 5.08, "highest_NQR_line_MHz": 1.43}}}, "ground_state": {"method": "r²SCAN+rVV10", "program": "dft", "energy_above_hull_meV_per_atom": 43, "magnetic_order": "none"}, "notes_on_the_results": {"notes": ["By Löwdin's projections, N1's p orbital along the axis of Vzz holds 1.23 electrons, and the two across it 1.36 each on average; N2's p orbital along the axis of Vzz holds 1.27 electrons, and the two across it 1.41 each on average. These counts move charge from anions to cations, so they compare only between sites with like neighbours, and to about 0.03 electron. In our tests an imbalance of under 0.2 electron followed the gradient poorly.", "Where the asymmetry is near 1, Vzz's sign and axis say little."]}, "run_times": {"this_property": ["r²SCAN+rVV10 single point with electric field gradients (80 atoms, 60 k-points): 41 s on 16 vCPUs (AMD EPYC).", "r²SCAN+rVV10 single point (80 atoms, 60 k-points): 68 s on 16 vCPUs (AMD EPYC).", "Together these used 29 vCPU-minutes."]}}